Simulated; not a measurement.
{"formula": "NaCrSi2O6", "space_group": "C2/c", "property": "relaxed structure and ground state", "method": {"name": "rVV10", "program": "VASP 6.6.1", "in_general": "The crystal is relaxed with density functional theory in VASP, a plane-wave PAW code, using rVV10, a nonlocal van der Waals functional, with spin. DFT starts from a learned potential's guess (PET-MAD or PET-OMat) where that lies near the starting structure, and from the starting structure too where the guess goes far. A few collinear magnetic orders are tried wherever a moment survives, and the relaxation keeps the starting symmetry unless such an order lowers it. All this is at 0 K, for perfectly ordered crystals, without zero-point energy, spin–orbit coupling or a Hubbard U. VASP gives the energies, forces and stresses, and our own optimiser moves the atoms and the cell, with the stress corrected for the finite cutoff.", "caveats": ["This functional's exchange is a GGA's, which makes a magnetic insulator's gap far too narrow, or closes it. In our test rev-vdW-DF2 gave NiCl₂ 1.0 eV, where HSE06 gave 4.2."]}, "notes": ["This functional's exchange is a GGA's, which makes a magnetic insulator's gap far too narrow, or closes it. In our test rev-vdW-DF2 gave NiCl₂ 1.0 eV, where HSE06 gave 4.2."], "values": {"volume_Å3_per_atom": 10.78, "density_g_per_cm3": 3.5, "formation_energy_eV_per_atom": -2.608, "band_gap_eV": 2.24, "least_direct_gap_eV": 2.24, "magnetic_order": "antiferromagnetic", "net_spin_moment_μB_per_formula_unit": 0.0, "largest_atomic_spin_moment_μB": 2.33}, "structure": {"cell": {"a": 9.691, "b": 8.769, "c": 5.319, "beta": 107.44}, "sites": [["Na", "4e", 0, 0.2002, 0.25], ["Cr", "4e", 0, 0.5921, 0.25], ["Si", "8f", 0.207, 0.092, 0.7652], ["O", "8f", 0.1142, 0.4191, 0.1379], ["O", "8f", 0.1393, 0.26, 0.6919], ["O", "8f", 0.1453, 0.0112, 0.9913]], "relaxed_in": "rVV10", "starting_structure": "a measured one from the Crystallography Open Database", "before_relaxation": {"space_group": "C2/c", "cell": {"a": 9.572, "b": 8.709, "c": 5.268, "beta": 107.5}, "sites": [["Na", "4e", 0, 0.2001, 0.25], ["Cr", "4e", 0, 0.5923, 0.25], ["Si", "8f", 0.2074, 0.0918, 0.7657], ["O", "8f", 0.1137, 0.4216, 0.1366], ["O", "8f", 0.1395, 0.2589, 0.6967], ["O", "8f", 0.1471, 0.0095, 0.9908]]}}, "measured": ["Measured at an unlisted temperature: a = 9.572 Å, b = 8.709 Å, c = 5.268 Å and β = 107.50° (Origlieri et al., American Mineralogist 88, 1025, 2003; COD 9003044). The relaxed volume is 3.0% larger. In the measured cell, the relaxed fractional coordinates put every atom within 0.03 Å of its measured place."], "notes_on_the_results": {"notes": ["Relaxed NaCrSi₂O₆: space group C2/c, 20 atoms in the primitive cell, 10.78 Å³ per atom, 3.50 g/cm³", "Neighbours: Na has 8 O (6 at 2.38 to 2.45 and 2 at 2.79 Å). Cr has 6 O (2 at 1.96, 2 at 2.03 and 2 at 2.07 Å) [CrO₆ octahedron, angles 81 to 97°]. Si has 4 O at 1.61 to 1.67 Å [SiO₄ tetrahedron, angles 106 to 116°]. O1 has 1 Si at 1.66 Å, 2 Cr at 2.03 and 2.07 Å and 1 Na at 2.38 Å. O2 has 1 Si at 1.61 Å, 1 Cr at 1.96 Å (Si–O–Cr 145°) and 1 Na at 2.39 Å. O3 has 2 Si at 1.65 and 1.67 Å (139° apart) and 2 Na at 2.45 and 2.79 Å. The shortest Na–Si distance is 3.02 Å, Si–Si 3.11 Å, Cr–Cr 3.11 Å, Cr–Si 3.21 Å and Na–Cr 3.22 Å.", "Formation energy: −2.608 eV per atom, from bcc Na (space group Im-3m), antiferromagnetic bcc Cr (space group Im-3m), Si (space group Fd-3m) and O₂ molecules.", "Magnetism: antiferromagnetic, with no net moment. Spins are opposed in all of the Cr–Cr pairs at 3.11 Å. The spins form alternating (001) layers, 2.5 Å apart. The moments within atomic spheres, whose radii are about 0.4 of each atom's shortest bond and so grow with it, are Cr ±2.33 μB.", "This is the lowest state found from 11 collinear starts. On the structure relaxed from parallel spins, rougher runs with fewer k-points give the states these energies in meV per Cr, by the share of Cr–Cr pairs that are opposed: this order (all at 3.12 Å and all at 5.51 Å), −5.6; all at 3.12 Å and half at 5.51 Å, −4.3; all at 3.12 Å and none at 5.51 Å, −3.9; half at 3.12 Å and half at 5.51 Å, −3.1; parallel, 0. With each relaxed and with the full k-points, this state lies 6.7 meV per Cr below parallel spins. The list leaves out further states, from −1.4 up.", "Band gap (rVV10): 2.24 eV, direct, at a point near k = (0.08, 0, 0.37). The valence bands are as high at the zone-boundary point k = (0, 0, 0.5), to within 0.01 eV. Here k is in the reciprocal axes of the conventional cell."]}, "run_times": {"this_calculation": ["VASP, rVV10 single point, 17 runs: from 27 s (20 atoms, 24 k-points, light settings) to 4.8 min (40 atoms, 12 k-points, spin-polarised, light settings) on 32 vCPUs, summing to 35 min.", "The learned potential PET-OMat, finite-difference Hessian to precondition DFT's relaxation, 2 runs (20 atoms): 8 s each on 4 vCPUs (Intel Xeon).", "VASP, rVV10 relaxation, 2 runs (20 atoms, spin-polarised, 3 steps): 2.5 min (24 k-points) and 3.2 min (30 k-points) on 32 vCPUs.", "VASP, rVV10 single point with band energies (20 atoms, 96 k-points, bands at 173 k-points, spin-polarised): 13 min on 32 vCPUs (AMD EPYC).", "Together these used 29 vCPU-hours."]}}